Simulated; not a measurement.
{"formula": "SrCaLaBiO6", "space_group": "P-4n2", "property": "band gap", "method": {"name": "HSE06, without phonons or spin–orbit coupling, but for the values that name the coupling", "program": "dft", "known_error": "In our tests on crystals other than halides to which it gave 4 to 6 eV, HSE06 missed 14 measured band gaps by 0.4 eV on average, nearly always too narrow, and 28 edges of absorption by as much, either way."}, "notes": ["The change that spin–orbit coupling makes to the gap is from HSE06 made self-consistent with it."], "structure": {"cell": {"a": 5.896, "c": 8.542}, "sites": [["Sr", "2c", 0, 0.5, 0.25], ["Ca", "2a", 0, 0, 0], ["La", "2d", 0, 0.5, 0.75], ["Bi", "2b", 0, 0, 0.5], ["O", "4e", 0, 0, 0.2578], ["O", "8i", 0.1598, 0.3159, 0.5117]], "relaxed_in": "r²SCAN", "starting_structure": "a calculated one from the Alexandria database"}, "values": {"band_gap_eV": 4.07, "gap_type": "direct", "valence_top_at": "Γ", "conduction_bottom_at": "Γ", "least_direct_gap_eV": 4.07, "band_gap_with_spin_orbit_eV": 4.1, "least_direct_gap_with_spin_orbit_eV": 4.1}, "ground_state": {"method": "r²SCAN", "program": "dft", "energy_above_hull_meV_per_atom": 88, "band_gap_eV": 3.05, "band_gap_with_spin_orbit_eV": 3.08, "magnetic_order": "none"}, "notes_on_the_results": {"notes": ["The remaining notes are on the crystal's structure and ground state.", "The crystal lies 88 meV per atom above another structure of this formula, one from the Materials Project in space group Pc."]}, "run_times": {"this_property": ["HSE06 single point with band energies (20 atoms, 32 k-points, bands at 1 k-point): 19 s on 16 vCPUs (AMD EPYC).", "HSE06 single point (20 atoms, 18 k-points): 11 s on 16 vCPUs (AMD EPYC).", "HSE06+SOC single point (20 atoms, 18 k-points): 65 s on 16 vCPUs (AMD EPYC).", "Together these used 25 vCPU-minutes."]}}